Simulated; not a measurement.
{"formula": "Cs3Rb2NaBr6", "space_group": "C2/m", "property": "band gap", "method": {"name": "HSE06, without phonons or spin–orbit coupling, but for the values that name the coupling", "program": "dft"}, "notes": ["The change that spin–orbit coupling makes to the gap is from HSE06 made self-consistent with it."], "values": {"band_gap_eV": 5.38, "gap_type": "direct", "valence_top_at": "Γ", "conduction_bottom_at": "Γ", "least_direct_gap_eV": 5.38, "band_gap_with_spin_orbit_eV": 5.21, "least_direct_gap_with_spin_orbit_eV": 5.21}, "structure": {"cell": {"a": 8.39, "b": 14.461, "c": 8.504, "beta": 109.2}, "sites": [["Cs", "2a", 0, 0, 0], ["Cs", "4g", 0, 0.3252, 0], ["Rb", "4h", 0, 0.1645, 0.5], ["Na", "2d", 0, 0.5, 0.5], ["Br", "4i", 0.2663, 0, 0.7285], ["Br", "8j", 0.226, 0.3456, 0.7173]], "relaxed_in": "r²SCAN+rVV10", "starting_structure": "a calculated one from the Alexandria database"}, "ground_state": {"method": "r²SCAN+rVV10", "program": "dft", "energy_above_hull_meV_per_atom": 49, "band_gap_eV": 4.72, "magnetic_order": "none"}, "notes_on_the_results": {"on_the_method": {"known_error": "In our tests on ten ionic halides to which it gave 4 to 6 eV, HSE06 was 1.1 to 2.6 eV narrower than the measured band gap."}}, "run_times": {"this_property": ["HSE06 single point with band energies, 2 runs (12 atoms): 8 s (8 k-points, bands at 3 k-points) and 23 s (18 k-points, bands at 4 k-points) on 16 vCPUs.", "r²SCAN+SOC single point with band energies (12 atoms, 16 k-points, with a search for the band edges over many further k-points): 12 s on 16 vCPUs (Intel Xeon).", "HSE06+SOC single point (12 atoms, 8 k-points): 48 s on 16 vCPUs (Intel Xeon).", "r²SCAN single point, 2 runs (12 atoms): 13 s (3×3×3 k-mesh) and 17 s (84 k-points) on 4 vCPUs.", "r²SCAN single point with band energies (12 atoms, 3×3×3 k-mesh, bands at 75 k-points): 10 s on 16 vCPUs (Intel Xeon).", "r²SCAN single point with band energies (12 atoms, 3×3×3 k-mesh, bands at 5 k-points): 15 s on 4 vCPUs (Intel Xeon).", "Together these used 30 vCPU-minutes."]}}